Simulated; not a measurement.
{"film": "amorphous In₂O₃", "defect": "one added H", "method": "Plane-wave PAW DFT in VASP 6.6.1, with the potentials In_d, Ga_d_GW, Zn, O and H, at 450 eV, in a periodic amorphous cell of about 72 metal atoms, made self-consistent at the one k-point (¼, ¼, ¼). Each run begins with a rough one in PBEsol, which in a charged cell gives a BRMIX warning, as it starts from neutral atoms. Every run is a single point at a structure that r²SCAN relaxed in our DFT code, in a cell that a learned potential had quenched. A defect's structure is a minimum from a search about one site. It needn't be the lowest there, nor its charge the stable one. The cell has one defect for about 100 O, and a uniform background cancels any charge. Its O are matched to the perfect film's by the least movement, which also names any vacant site, and a distance from the defect is from the nearest of that site and its H. r²SCAN and LAK are meta-GGAs, and HSE06 is a screened hybrid. A shift is a core electron's binding energy, as XPS sees it, less its element's mean in the perfect cell. An initial-state shift has no hole, and is that of the depth of r²SCAN's 1s level, for the metals too. A shift with the hole comes from the cost in total energy of taking an electron from one atom's O 1s, In 3d, Ga 2p or Zn 2p shell and out of the cell, while the valence electrons relax, without spin, and the atoms and the other core electrons are held. That cost less the 1s level's depth is set against its mean over eight O, or two atoms of that metal, drawn at random from the perfect cell, and the difference is added to the initial-state shift. A defect's cell is aligned with the perfect one on the levels of the half of the atoms that lie furthest from the defect. The atoms described are any hydroxyl's O, the nearest metal to any H on metal and, where electrons are trapped, the nearby metal or pair of metals whose spheres gain most s electrons in r²SCAN. Beside an H, those must also match the metals that hold the electrons in our DFT code. If that leaves no O or no metal, the most changed one is added, which is that within 4 Å whose 1s level the defect moves most, up or down. In, Ga and Zn count as bonded to O within 2.65, 2.35 and 2.5 Å, and to H within 2.45, 2.2 and 2.25, and H to O within 1.3.", "film's_making": "The film is modelled by 7 cubic, periodic and stoichiometric cells of 180 atoms, with no surface and no hydrogen of their own. A learned potential cooled each from a melt, at 30 K/ps from 1,900 to 700 K, at no pressure. Most compositions were cooled more slowly, but those like this one then tend to crystallise. 5 more of this film's cells were dropped for beginning to crystallise. r²SCAN relaxed the cells to zero pressure, though a cube keeps a shear stress of about 1 GPa, and aged them: it put a vacancy (neutral, and +2) or a proton at each O, or a hydride beside each metal atom, relaxed, undid that and relaxed again, and kept any form that was over 0.04 eV lower with no O–O or metal–metal bond. A wider search can still find lower ones. A sputtered or ALD film isn't made so, and its structure may differ.", "known_errors": "An initial-state shift can have the wrong sign beside a defect: in our first 450 or so defects, r²SCAN's hole added 0.4 to 1.0 eV at a hydroxyl, and took 0.3 to 1.0 eV from a metal with trapped electrons, 0.2 ± 0.1 from a hydride's metal and 0.1 ± 0.2 from an O beside a vacancy. Beside a charged defect that was alone, with no free carriers, the shifts would be roughly 0.2 eV higher for each positive charge and lower for each negative one, which can be 100% of them, and that isn't added. The few drawn atoms leave the zero of the shifts with a hole unsure by about 0.04 eV, or 8% of a shift of 0.5 eV. In five defects' cells, a cutoff of 600 eV or four k-points moved r²SCAN's shifts by at most 0.01 eV, or 2% of their mean size. Between gases, such shifts were within about 5% of those of PySCF with all electrons, though each metal had only two or three gases. No larger cell was tried, and no second code has repeated a film.", "lab_check": "Against hydroxyls' measured O 1s shifts in eight crystalline hydroxides and oxyhydroxides, r²SCAN's were 14% (0.16 eV) off on average, mostly too small, which passes our bar of 25%. LAK's and HSE06's were 12% off. In amorphous InGaZnO₄, ZnGa₂O₄ and ZnAl₂O₄, seven separations of O 1s from a metal's line, less the same in that metal's own oxide, were 92% (0.23 eV) off in r²SCAN, which misses that bar, though the sources themselves scatter by 0.1 to 0.3 eV. The shifts of metal–metal bonds in GaSe and InSe had the right sign and were 33% too small, but are too few for a test. No shift at a vacancy or a hydride was checked.", "series": "XPS shifts: added H atoms in amorphous In₂O₃", "cell": {"name": "cell 1, site 115", "atoms_with_no_defect": "In72 O108", "side_Å": 13.46, "film's_density_g/cm³": 6.77}, "charge": "+1", "hydrogen_is": "a hydroxyl", "atoms_within_4_Å_of_the_defect_or_described_below,_by_their_numbers_in_this_cell,_xyz_in_Å": "H 180: 0.00 0.00 0.00; O 158: 0.20 0.29 0.94; O 141: -0.37 -0.77 -1.40; In 37: -1.41 -2.07 -0.12; In 9: 1.63 -0.67 -1.82; In 41: 1.63 1.93 0.93; O 176: 2.62 0.62 -0.47; O 127: -2.66 -0.46 0.54; In 67: -1.68 1.27 1.82; In 6: 0.83 -1.02 2.57; O 104: -0.45 2.22 -1.83; O 115: -0.30 -2.42 1.62; O 152: -0.20 2.91 1.14; In 45: -0.91 0.55 -3.03; O 121: 2.49 -2.27 -0.77; O 78: -0.54 0.43 3.47; O 172: 1.32 0.88 -3.23; O 84: -2.79 2.40 0.30; O 139: 2.91 -1.37 2.20; O 169: -2.97 0.29 -2.57; In 64: -3.83 0.90 -0.69", "atoms": [{"line": "O 1s of atom 158", "is": "a hydroxyl's O", "neighbours_(and_how_many_O_each_metal_has)": "In at 2.18 Å (5 O), In at 2.19 Å (5 O), In at 2.29 Å (7 O); H at 1.001 Å", "from_the_defect_Å": 1.0, "in_the_perfect_film": "In at 2.09 Å (5 O), In at 2.12 Å (5 O), In at 2.23 Å (7 O)", "moved_from_there_Å": 0.09, "initial-state_shift_in_r²SCAN_eV": 0.74, "of_which_the_change_from_the_perfect_film_eV": 1.27, "shift_with_the_hole_eV": {"r²SCAN": 1.43, "LAK": 1.54, "HSE06": 1.43}}, {"line": "In 3d of atom 6", "is": "the most changed metal within 4 Å", "neighbours": "O at 2.04, 2.14, 2.18, 2.19 and 2.20 Å; nearest metal In at 3.23 Å", "from_the_defect_Å": 2.89, "in_the_perfect_film": "O at 2.05, 2.09, 2.16, 2.21 and 2.21 Å; nearest metal In at 3.22 Å", "moved_from_there_Å": 0.13, "initial-state_shift_in_r²SCAN_eV": 0.56, "of_which_the_change_from_the_perfect_film_eV": 0.39, "shift_with_the_hole_eV": {"r²SCAN": 0.56, "LAK": 0.58, "HSE06": 0.59}}], "other_atoms_within_4_Å": {"columns": "the atom (and its neighbours), its distance from the defect in Å, its initial-state shift in r²SCAN, and the change in that from the perfect film, in eV", "rows": ["O 141 (In3) 1.64 -0.03 0.42", "In 37 (5 O) 2.51 -0.07 0.17", "In 9 (5 O) 2.54 -0.13 0.17", "In 41 (5 O) 2.69 0.20 0.27", "O 176 (In4) 2.73 0.21 0.18", "O 127 (In4) 2.75 0.14 0.02", "In 67 (7 O) 2.79 0.34 0.15", "O 104 (In3) 2.91 -0.30 0.07", "O 115 (In3) 2.93 0.20 0.16", "O 152 (In4) 3.13 0.09 0.09", "In 45 (6 O) 3.21 -0.25 0.21", "O 121 (In4) 3.46 0.39 0.06", "O 78 (In4) 3.53 0.17 0.16", "O 172 (In4) 3.60 -0.02 0.13", "O 84 (In4) 3.69 0.30 0.10", "O 139 (In4) 3.89 0.66 0.09", "O 169 (In4) 3.93 0.63 0.12", "In 64 (5 O) 3.99 0.18 0.17"]}, "initial-state_shifts_in_r²SCAN_of_the_cell's_107_O_other_than_a_hydroxyl's": {"mean_change_from_the_perfect_film_of_the_12_within_4_Å_eV": 0.13, "greatest_eV": {"here": 0.84, "at_the_same_sites_in_the_perfect_film": 0.79}, "number_over_+0.8_eV": {"here": 1, "at_the_same_sites_in_the_perfect_film": 0}}, "rough_addition_to_the_shifts_beside_the_defect_if_it_were_alone,_with_no_background_or_free_carriers,_as_a_point_charge_in_the_film's_calculated_static_permittivity_eV": 0.16, "mean_seconds_for_one_hole_on_16_vCPUs,_with_the_last_two_starting_from_r²SCAN's_orbitals": {"the start in PBEsol": 199, "r²SCAN": 304, "LAK": 419, "HSE06": 2141}, "run_times": ["r²SCAN ground state, with core levels and field gradients, in VASP, 2 runs (180 to 181 atoms): 620 to 704 s each on 16 vCPUs (AMD EPYC, Intel Xeon).", "single points with a core hole in r²SCAN, then LAK, then HSE06, in VASP, 2 runs (181 atoms): 3,039 to 3,088 s each on 16 vCPUs (AMD EPYC, Intel Xeon).", "LAK ground state, with core levels and field gradients, in VASP (181 atoms): 1,010 s on 16 vCPUs (AMD EPYC).", "HSE06 ground state, with core levels and field gradients, in VASP (181 atoms): 3,163 s on 16 vCPUs (AMD EPYC)."]}